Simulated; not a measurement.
{"formula": "Li2Ni3RhO8", "space_group": "C2/m", "property": "electric field gradients and quadrupole couplings", "method": {"name": "r²SCAN+U (U = 2.4 eV on Ni)", "program": "our DFT code", "known_error": "In our tests on 74 crystals, none a known magnet or with a U, 83 quadrupole couplings lay typically 10% from the measured ones, but small ones can be far off, and in four salts with nearly degenerate d orbitals Fe's Mössbauer splittings were mostly 1.6 to 3 times too large."}, "notes": ["The gradients are for atoms at rest. Vzz is the tensor's principal value of largest size. A coupling is the size of eQVzz/h, for the isotope's tabulated quadrupole moment Q (Stone, IAEA, INDC(NDS)-0833, 2021). A site's number counts its element's sites in the structure's order.", "The gradients are those of the magnetic state, whose order, uneven filling of the orbitals or slight distortion can give a site a gradient or an asymmetry that the structure's symmetry forbids. Where it makes a site's atoms differ, the largest is given. An NQR line leaves out the hyperfine field of that order, which would split it.", "The remaining notes are on the crystal's structure and ground state.", "r²SCAN+U can choose the wrong magnetic order, or give one to a crystal that really has none.", "With a U, an order of the d orbitals can distort a crystal far more than it really does."], "caution": "Some of these results are doubtful; see the notes after them.", "values": {"sites": {"Li": {"Vzz_1e21_V_per_m2": -0.045, "asymmetry": 0.31, "Vzz_axis": "at 59° to its shortest bond (to O)", "isotope": "7Li", "quadrupole_coupling_size_MHz": 0.044, "highest_NQR_line_MHz": 0.022}, "Ni1": {"Vzz_1e21_V_per_m2": -1.16, "asymmetry": 0.87, "isotope": "61Ni", "quadrupole_coupling_size_MHz": 4.56, "highest_NQR_line_MHz": 2.55}, "Ni2": {"Vzz_1e21_V_per_m2": 5.59, "asymmetry": 0.29, "isotope": "61Ni", "quadrupole_coupling_size_MHz": 21.9, "highest_NQR_line_MHz": 11.1}, "Rh": {"Vzz_1e21_V_per_m2": -3.06, "asymmetry": 0.17}, "O1": {"Vzz_1e21_V_per_m2": -8.26, "asymmetry": 0.36, "isotope": "17O", "quadrupole_coupling_size_MHz": 5.11, "highest_NQR_line_MHz": 1.5}, "O2": {"Vzz_1e21_V_per_m2": -4.79, "asymmetry": 0.45, "isotope": "17O", "quadrupole_coupling_size_MHz": 2.97, "highest_NQR_line_MHz": 0.857}, "O3": {"Vzz_1e21_V_per_m2": -6.73, "asymmetry": 0.93, "isotope": "17O", "quadrupole_coupling_size_MHz": 4.16, "highest_NQR_line_MHz": 1.11}}}, "structure": {"cell": {"a": 10.064, "b": 5.642, "c": 5.915, "beta": 125.48}, "sites": [["Li", "4i", 0.3798, 0, 0.6195], ["Ni", "2a", 0, 0, 0], ["Ni", "4e", 0.25, 0.25, 0], ["Rh", "2c", 0, 0, 0.5], ["O", "4i", 0.2391, 0, 0.2021], ["O", "4i", 0.246, 0, 0.785], ["O", "8j", 0.0225, 0.2353, 0.7637]], "relaxed_in": "r²SCAN+U (U = 2.4 eV on Ni)", "starting_structure": "a calculated one, made by putting other elements into a structure from the Materials Project or the Crystallography Open Database and relaxing it with the learned potential PET-OMat"}, "ground_state": {"method": "r²SCAN+U", "program": "our DFT code", "energy_above_hull_meV_per_atom": 16, "magnetic_order": "antiferromagnetic"}, "notes_on_the_results": {"notes": ["The gradient at Ni1 and Ni2 is less sure than the known error says. In our repeats of gradients over 0.3 × 10²¹ V/m² that passed our other checks, our DFT code's and VASP's sizes differed by over a quarter at 17 of 48 sites of Ni and 12 of 44 of Ir, against 4% of all others.", "Where the asymmetry is near 1, Vzz's sign and axis say little.", "The remaining notes are on the crystal's structure and ground state.", "The crystal's relaxation began in space group R-3m with 14 atoms in the primitive cell, and didn't keep that symmetry.", "Against the structure on which the magnetic orders were first compared, the lowest one's relaxation strains the crystal by up to 2.0% and shifts atoms by up to 0.11 Å.", "The electrons with a U may settle in several states, and this is the lowest that a search found in this cell.", "The crystal has moments on Rh, which has no U, and in our tests on such compounds so narrow a gap in r²SCAN+U was typically a seventh of HSE06's.", "The ground state leaves out spin–orbit coupling, which is strong on Rh, and can change or remove the moments, and with them the order and any gap."]}, "run_times": {"this_property": ["Our DFT code, r²SCAN+U single point with electric field gradients (28 atoms, 392 k-points, spin-polarised): 2.8 min on 16 vCPUs (Intel Xeon)."]}}